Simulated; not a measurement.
{"formula": "KNaSiF6", "space_group": "Pnma", "property": "effective masses", "method": {"name": "r²SCAN without spin–orbit coupling or phonons, as the bare bands' conductivity masses, averaged over each edge's carriers at 300 K", "program": "The DFT code and BoltzTraP2 26.3.1", "known_error": "We have no test on bands as narrow as its holes', whose masses depend strongly on the functional, and whose real carriers often hop as small polarons, while in our tests the electrons' masses of 12 semiconductors were 8% off HSE06's."}, "notes": ["A carrier's mass is the harmonic mean over directions.", "The distance to the next band is the least at one k-point, among the states within 0.1 eV of the edge.", "Values are capped at 50 mₑ. A heavier mass is only rough, and the interpolation's noise can make it far too light.", "The remaining notes are on the crystal's structure and ground state.", "The gap of a halide in r²SCAN is typically 25 to 35% too narrow, by our tests."], "values": {"electron_mass_mₑ": 0.59, "electron_density_of_states_mass_mₑ": 0.59, "effective_density_of_conduction_states_at_300_K_per_cm3": 1.1e+19, "conduction_bottom_at": "Γ", "distance_to_the_next_conduction_band_eV": 1.45, "hole_mass_mₑ": 14, "hole_masses_by_direction_mₑ": {"along b": 6.3, "along a": 30, "along c": "over 50"}, "hole_density_of_states_mass_mₑ": 16, "effective_density_of_valence_states_at_300_K_per_cm3": 1.7e+21, "valence_top_at": "Γ", "distance_to_the_next_valence_band_eV": 0.0}, "structure": {"cell": {"a": 9.34, "b": 5.397, "c": 9.606}, "sites": [["K", "4c", 0.0216, 0.25, 0.1744], ["Na", "4c", 0.3754, 0.25, 0.9486], ["Si", "4c", 0.2298, 0.25, 0.5781], ["F", "4c", 0.1096, 0.25, 0.4424], ["F", "4c", 0.3479, 0.25, 0.7112], ["F", "8d", 0.1307, 0.0269, 0.654], ["F", "8d", 0.1754, 0.5273, -0.0056]], "relaxed_in": "r²SCAN", "starting_structure": "a measured one from the Crystallography Open Database"}, "ground_state": {"method": "r²SCAN", "program": "dft", "energy_above_hull_meV_per_atom": 6, "magnetic_order": "none"}, "notes_on_the_results": {"notes": ["Holes, whose edge lies at Γ: 6.31 mₑ along b, 29.8 along a and 56 along c, with a harmonic mean of 14.3. Their density-of-states mass, with all bands and valleys, is 16.5 mₑ. At the edge's own wavevector, the next band lies 0.03 eV lower. Among the states within 0.1 eV of the edge, that vertical distance falls to zero."]}, "run_times": {"this_property": ["r²SCAN single point with band energies, 5 runs (36 atoms, 24 k-points): from 16 s (bands at 28 k-points) to 55 s (bands at 320 k-points) on 16 vCPUs (AMD EPYC), summing to 2.9 min.", "BoltzTraP2, band interpolation and Boltzmann transport (36 atoms, 13 bands, 191 irreducible k-points): 4 s on 4 vCPUs (AMD EPYC).", "Together these used 46 vCPU-minutes."]}}